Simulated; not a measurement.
{"formula": "FePd5", "space_group": "Cmmm", "property": "shifts of the vibrations at Γ with pressure", "method": {"name": "harmonic modes at Γ, from force constants by displacements in r²SCAN, in cells with 2% less and more volume, with the shape and atoms relaxed, in the same magnetic order", "program": "The DFT code, with our own scripts for the modes and their slopes", "known_error": "In our only test on a metal, Sb, the slope was nearly twice the measured one, while in 14 insulators without moments, half of 62 measured slopes, all under 10 cm⁻¹ per GPa, were met within 0.4."}, "notes": ["A Grüneisen parameter is −d ln ν/d ln V, and a slope is that times the frequency over the bulk modulus, both at zero pressure and 0 K.", "In our tests, two codes' Grüneisen parameters differed by up to 0.15 for lines above 170 cm⁻¹, and mostly by up to 0.4 for those from 90 to 150, and none under 90 was compared. For a line near 90 cm⁻¹ that pressure softens fast, they were −5.9 and −4.4.", "In our tests on 20 non-magnetic metals in r²SCAN, 1.5 times the k-points along each axis changed the highest line's Grüneisen parameter by 3% or less in 18, and by 10 and 14% in the other two.", "The k-points can move a metal's low modes far: in our tests a denser mesh raised one by half in one metal, and made a large imaginary one real in another.", "The remaining notes are on the crystal's structure and ground state.", "r²SCAN can give a metal moments that are too large, or that the real one lacks, and can choose the wrong order."], "caution": "Some of these results are doubtful; see the notes after them.", "structure": {"cell": {"a": 3.876, "b": 11.509, "c": 3.921}, "sites": [["Fe", "2a", 0, 0, 0], ["Pd", "2c", 0.5, 0, 0.5], ["Pd", "4i", 0, 0.3386, 0], ["Pd", "4j", 0, 0.1636, 0.5]], "relaxed_in": "r²SCAN", "starting_structure": "a calculated one from the Alexandria database"}, "values": {"highest_mode_slope_cm-1_per_GPa": 2.9, "highest_mode_gruneisen_parameter": 2.47, "least_gruneisen_parameter_of_modes_from_50_cm-1": 2.19, "modes": [{"frequency_cm-1": 120, "symmetry": "B3g", "allowed_in": "Raman", "gruneisen_parameter": 2.6, "slope_cm-1_per_GPa": 1.7, "kinetic_energy_and_motion": "Pd 100%"}, {"frequency_cm-1": 123, "symmetry": "B1g", "allowed_in": "Raman", "gruneisen_parameter": 2.5, "slope_cm-1_per_GPa": 1.7, "kinetic_energy_and_motion": "Pd 100%"}, {"frequency_cm-1": 130, "symmetry": "B3u", "allowed_in": "infrared", "gruneisen_parameter": 2.6, "slope_cm-1_per_GPa": 1.8, "kinetic_energy_and_motion": "Pd 95%"}, {"frequency_cm-1": 139, "symmetry": "B1u", "allowed_in": "infrared", "gruneisen_parameter": 2.4, "slope_cm-1_per_GPa": 1.8, "kinetic_energy_and_motion": "Pd 90%"}, {"frequency_cm-1": 142, "symmetry": "B2u", "allowed_in": "infrared", "gruneisen_parameter": 2.5, "slope_cm-1_per_GPa": 1.9, "kinetic_energy_and_motion": "Pd 92%"}, {"frequency_cm-1": 145, "symmetry": "Ag", "allowed_in": "Raman", "gruneisen_parameter": 2.4, "slope_cm-1_per_GPa": 1.9, "kinetic_energy_and_motion": "Pd 100%"}, {"frequency_cm-1": 146, "symmetry": "B1u", "allowed_in": "infrared", "gruneisen_parameter": 3.3, "slope_cm-1_per_GPa": 2.6, "kinetic_energy_and_motion": "Fe 78%, Pd 22%"}, {"frequency_cm-1": 152, "symmetry": "B3u", "allowed_in": "infrared", "gruneisen_parameter": 2.6, "slope_cm-1_per_GPa": 2.2, "kinetic_energy_and_motion": "Fe 76%, Pd 24%"}, {"frequency_cm-1": 167, "symmetry": "B2u", "allowed_in": "infrared", "gruneisen_parameter": 2.4, "slope_cm-1_per_GPa": 2.2, "kinetic_energy_and_motion": "Fe 71%, Pd 29%"}, {"frequency_cm-1": 186, "symmetry": "B3g", "allowed_in": "Raman", "gruneisen_parameter": 2.21, "slope_cm-1_per_GPa": 2.2, "kinetic_energy_and_motion": "Pd 100%"}, {"frequency_cm-1": 186, "symmetry": "Ag", "allowed_in": "Raman", "gruneisen_parameter": 2.61, "slope_cm-1_per_GPa": 2.6, "kinetic_energy_and_motion": "Pd 100%"}, {"frequency_cm-1": 196, "symmetry": "B3u", "allowed_in": "infrared", "gruneisen_parameter": 2.52, "slope_cm-1_per_GPa": 2.7, "kinetic_energy_and_motion": "Pd 91%"}, {"frequency_cm-1": 206, "symmetry": "B1g", "allowed_in": "Raman", "gruneisen_parameter": 2.47, "slope_cm-1_per_GPa": 2.8, "kinetic_energy_and_motion": "Pd 100%"}, {"frequency_cm-1": 213, "symmetry": "B2u", "allowed_in": "infrared", "gruneisen_parameter": 2.19, "slope_cm-1_per_GPa": 2.5, "kinetic_energy_and_motion": "Pd 88%"}, {"frequency_cm-1": 218, "symmetry": "B1u", "allowed_in": "infrared", "gruneisen_parameter": 2.47, "slope_cm-1_per_GPa": 2.9, "kinetic_energy_and_motion": "Pd 97%"}], "bulk_modulus_GPa": 185, "percent_change_of_axes_for_1_percent_of_volume": {"a": 0.32, "b": 0.32, "c": 0.36}}, "ground_state": {"method": "r²SCAN", "program": "dft", "energy_above_hull_meV_per_atom": 0, "magnetic_order": "ferromagnetic"}, "notes_on_the_results": {"notes": ["If it's really a metal, free electrons largely hide the infrared lines.", "A separate calculation of its harmonic spectrum, by frozen waves, found no imaginary mode at its own wavevectors."]}, "run_times": {"this_property": ["r²SCAN relaxation in a fixed cell, 6 runs (6 atoms, 972 k-points, spin-polarised): from 14 s (1 step) to 29 s (3 steps) on 16 vCPUs (AMD EPYC), summing to 2.0 min.", "r²SCAN finite-difference Γ-point phonons with their ground state, 3 runs (6 atoms, 972 k-points, spin-polarised): 5.7 to 6.2 min each on 16 vCPUs (AMD EPYC), summing to 18 min.", "Together these used 5.3 vCPU-hours."]}}